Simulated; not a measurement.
{"formula": "Sc2Ru5ZnSi2", "space_group": "P4/mbm", "property": "magnetic ground state among collinear orders", "method": {"name": "r²SCAN", "program": "dft", "known_error": "On metals with no moment on V to Ni or in an f shell in our tests, it told rightly whether a magnet has a net moment or is an antiferromagnet in 4 of 7, gave moments to 7 of 18 that have no magnetic order, and made weak magnets' moments several times too large. Its competing phases and elements may have used any of our builds. Put on one zero, their energies agreed within 0.13 meV per atom in nine of ten, but about one magnetic run in fifty ended in another state."}, "notes": ["The moments are spins alone, and a site's is that within a sphere whose radius is about 0.4 of its atom's shortest bond.", "A label such as Ru1 counts that element's sites, in the structure's order."], "caution": "Some of these results are doubtful; see the notes after them.", "values": {"magnetic_order": "ferromagnetic", "kind_of_order_is_decided_in_this_method": false, "net_moment_μB_per_formula_unit": 1.34, "magnetisation_T": 0.11, "site_moments_μB": {"Sc": -0.04, "Ru1": 0.05, "Ru2": 0.31}, "spin_polarisation_at_fermi_level_percent": -39, "list_of_orders": [{"order": "spins opposed in none of the Ru2–Ru2 pairs at 3.10 Å and all at 3.22 Å", "energy_meV_per_magnetic_atom": -1.2}, {"order": "parallel spins", "energy_meV_per_magnetic_atom": 0}, {"order": "spins opposed in all of the Ru2–Ru2 pairs at 3.10 Å and all at 3.22 Å", "energy_meV_per_magnetic_atom": 3.0}, {"order": "spins opposed in all of the Ru2–Ru2 pairs at 3.10 Å and none at 3.22 Å (0.2 μB on Ru)", "energy_meV_per_magnetic_atom": 5.9}]}, "structure": {"cell": {"a": 9.578, "c": 3.219}, "sites": [["Sc", "4g", 0.1702, 0.6702, 0], ["Ru", "2c", 0, 0.5, 0.5], ["Ru", "8j", 0.0681, 0.2029, 0.5], ["Zn", "2a", 0, 0, 0], ["Si", "4g", 0.3689, 0.8689, 0]], "relaxed_in": "r²SCAN", "starting_structure": "a calculated one from the Alexandria database"}, "ground_state": {"method": "r²SCAN", "program": "dft", "energy_above_hull_meV_per_atom": 28}, "notes_on_the_results": {"notes": ["By their coarse meshes of k-points, the list's energies can be several meV off.", "The polarisation is averaged over about 0.1 eV, and is negative since it favours the minority spin.", "The magnetic order is undecided, since the lowest states are too close to rank with confidence. One of them has opposed spins and no net moment, and the values are for another. DFT often gives a metal weak moments that the real one lacks, so this one's may not be real.", "No state is clearly lower than this one, of those found from 36 collinear starts. The list's distances and energies, per magnetic atom, are from rougher runs with fewer k-points, on the structure relaxed from parallel spins. With the two compared states relaxed and with the full k-points, the best other state lies 0.2 meV per magnetic atom lower. That is so slight that parallel spins are shown by convention. The list leaves out the state without moments, which lies at +9.6. The atoms that count as magnetic here are 4/5 of the Ru.", "The ground state leaves out spin–orbit coupling, which is strong on Ru, and can change or remove the moments, and with them the order and any gap."]}}